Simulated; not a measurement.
{"formula": "K4SnO4", "space_group": "P-1", "property": "point defect", "of": {"defect": "Ba on K's site", "site": ["K", "2i", 0.2573, 0.9129, 0.3314]}, "method": {"name": "r²SCAN supercell at one k-point, searched from several starting structures in PBEsol, relaxed in VASP, given its energies by single points in our DFT code, corrected for its size, and set against HSE06's band edges", "program": "VASP 6.6.1 for the supercells' structures, with our DFT code for their energies, our DFT code for the band edges and the permittivity, and pydefect 0.10.1 for the correction", "known_error": "Twenty donors' levels were 0.15 eV from measured ones on average, but the seven deeper than 0.1 eV were 0.4 off and the worst 1.4; formation energies were 0.5 eV off for Schottky and Frenkel pairs, nearly all in halides, and a like calculation of neutral oxygen vacancies was 0.8 eV off. All those tests but the oxygen vacancies' had VASP's energies for the supercells, and not our DFT code's. The cells weren't relaxed again in our DFT code, which would usually change the energies only slightly."}, "notes": ["The remaining notes are on the crystal's structure and ground state.", "The gap in r²SCAN is typically 20 to 30% too narrow, by our tests."], "caution": "Some of these results are doubtful; see the notes after them.", "values": {"host_band_gap_eV": 4.01, "stable_charges": [1, 0], "further_charges_may_be_stable": true, "transition_levels": [{"charges": "+1/0", "above_valence_band_eV": null, "below_conduction_band_eV": null}], "formation_energy_with_fermi_level_at_valence_band_top_eV": {"+1": -2.76, "0": null}, "formation_energy_with_fermi_level_in_mid_gap_eV": -0.76, "growth_for_these_energies": {"favours_the_defect": "most", "chemical_potentials_from_elements_at_0_K_eV": {"Ba": -2.29, "K": -0.34}, "in_equilibrium_with": ["solid BaO from the Materials Project", "solid Ba₂SnO₄ from the Materials Project", "solid K₆Sn₂O₅ (structure by analogy)"]}, "unpaired_electrons": {"+1": 0, "0": 1}}, "structure": {"cell": {"a": 6.502, "b": 6.516, "c": 9.736, "alpha": 71.77, "beta": 79.76, "gamma": 67.15}, "sites": [["K", "2i", 0.2224, 0.4604, 0.1157], ["K", "2i", 0.2417, 0.2622, 0.5258], ["K", "2i", 0.2573, 0.9129, 0.3314], ["K", "2i", 0.2746, 0.0112, 0.9409], ["Sn", "2i", 0.2785, 0.6549, 0.7467], ["O", "2i", 0.0327, 0.7964, 0.8787], ["O", "2i", 0.1324, 0.66, 0.585], ["O", "2i", 0.4641, 0.3419, 0.8544], ["O", "2i", 0.4679, 0.8468, 0.6921]], "relaxed_in": "r²SCAN", "starting_structure": "a measured one from the Crystallography Open Database"}, "ground_state": {"method": "r²SCAN", "program": "our DFT code", "energy_above_hull_meV_per_atom": 0, "magnetic_order": "none"}, "notes_on_the_results": {"notes": ["Charges from +1 to −1 were calculated, in a supercell of 54 atoms whose images lie 10.7 Å apart. There, at one mean-value k-point, away from Γ, VASP relaxed 13 defect structures with PBEsol, and then, with r²SCAN, the best at each charge that the defect held. A relaxation stops, often at its first step in the second functional, once it is predicted to gain under 4 meV more in the first or 8 meV in the second, and that gain is counted. One that runs out of steps may have up to 50 meV left. The size correction (after Kumagai and Oba) uses a static permittivity of 6.7 to 8.1 by axis. Of three sites it is on the one that is lowest at a charge of +1, by 0.02 and 0.10 eV in PBEsol. Its other charges were started only there, and on another site its levels may differ. Of the four sites that K has, only three were calculated.", "Aligned by the mean electrostatic potential, HSE06's valence-band top lies 0.77 eV below r²SCAN's, and its conduction-band bottom 0.29 eV above r²SCAN's, whose gap is 2.96 eV with the supercell's settings. These values leave out spin–orbit coupling, which hardly changes the ground state's gap. Unless it is said below, a deep level stays put while those edges move, so its depth changes by that edge's shift.", "The formation energies and levels are from single points in our DFT code with r²SCAN, at the same k-point, on the structures that VASP relaxed: the perfect cell's and the defect's at charges of +1 and −1, and also as the trapped electron distorts it. The elements' energies are our DFT code's too, as the chemical potentials are. The structures, the spins, the orbitals that decide which states count and the relaxation that follows a capture are VASP's. So are r²SCAN's own gap and band edges above.", "It isn't known whether the defect can turn negative.", "At a charge of +1, it has 5 O at 2.61 to 2.95 Å, where K had 5 O at 2.69 to 3.17 Å. At a charge of 0 the defect has the localised electron. 27% of its orbital is on one Sn, with 51% in all on three O nearby. The Sn's 4 bonds to O, of 1.97 to 2.00 Å, lengthen by between 0.08 and 0.16 Å. The Sn moves 0.28 Å relative to those neighbours.", "The following capture's numbers are only for information, and aren't settled, since the energy of one of its two charges isn't. At a charge of 0 the defect can capture a hole from the valence-band top, which frees 3.31 eV. The atoms then move, by 4.1 amu^½ Å in mass-weighted distance, and give 1.50 eV to phonons, so the emission peaks at 1.82 eV. Of that relaxation, 0.38 eV is the correction for the cell's size, mostly for the ions' polarisation beyond it. The motion and its forces are only those within the cell. By the forces that set off that motion, the phonons' mean energy is 46 meV, and so the Huang–Rhys factor is 33. That makes the band 0.62 eV wide at half its height in the cold, and 0.73 eV at 300 K. The two states' parabolas cross 0.55 eV up, which is the classical barrier to capture without light. Any error in HSE06's gap passes into these energies.", "At a charge of −1 the extra electrons spread widely from each of the search's usual starting structures that settled in PBEsol, whose conduction band lies too low. So four distorted starting structures were relaxed again at a k-point where that band lies 0.69 eV higher. The lowest structure that kept those electrons localised was relaxed in r²SCAN at the usual k-point, and kept them there too.", "At a charge of 0 the electron is loosely trapped. In our tests such ones came out up to 1.1 eV deeper than in HSE06, so that charge's energy and levels aren't settled.", "These numbers aren't settled, and are only for information. With the Fermi level at the valence-band top, the formation energy came out at 0.55 eV at a charge of 0. A localised carrier's energy is from an orbital of the distorted cell without it, and moves with its band edge from r²SCAN to HSE06. Counted from the valence-band top, the runs put the level (+1/0) at 3.31 eV.", "With the Fermi level at the valence-band top, the formation energy is 5.61 eV at a charge of −1. By these runs that charge is never stable, and in a larger cell the defect may not keep it.", "O₂ is taken as no richer than at 1000 K and 1 bar, and all else is at 0 K. With the Fermi level less than 2.76 eV above the valence-band top its energy is below zero, so it would form until it had pushed the Fermi level back.", "Only the nearest neighbours are listed, so longer bonds may be left out. HSE06 often makes so wide a gap too narrow, by a few tenths of an eV or, in the widest, by over 2 eV, so levels may lie further from one edge or both than is given, and one just inside the true gap may be missed. The edges' error also passes into the formation energies of charged states, and of those with a shallow or localised carrier."]}, "run_times": {"this_property": ["Our DFT code, r²SCAN single point, 5 runs: from 11 s (18 atoms, 32 k-points) to 34 s (54 atoms, 1 k-point) on 4 vCPUs, summing to 2.1 min.", "Our DFT code, HSE06 single point with band energies (18 atoms, 32 k-points, bands at 1 k-point): 6.8 min on 16 vCPUs (AMD EPYC).", "Our DFT code, r²SCAN single point with band energies (18 atoms, 60 k-points, bands at 4 k-points): 9 s on 16 vCPUs (AMD EPYC).", "Our DFT code, r²SCAN DFPT Γ-point phonons, permittivity and Born charges with their ground state (18 atoms, 32 k-points, further k-points of its own for the field's response): 52 s on 16 vCPUs (AMD EPYC).", "pydefect, finite-size charge corrections, 17 runs: 2 to 3 s each on 4 vCPUs, summing to 37 s.", "Our DFT code, r²SCAN single point with band energies (18 atoms, 60 k-points, bands at 13 k-points): 22 s on 4 vCPUs (Intel Xeon).", "Its runs, timed or not, include those on the perfect crystal, and any on an element, but not those behind its hull of competing phases."]}}